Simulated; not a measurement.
{"formula": "La2Au3Ge", "space_group": "Pmm2", "property": "electric field gradients and quadrupole couplings", "method": {"name": "r²SCAN", "program": "dft", "known_error": "These runs use's own PAW data, which differ from the ground state's."}, "notes": ["The gradients are for atoms at rest. Vzz is the tensor's principal value of largest size. A coupling is the size of eQVzz/h, for the isotope's tabulated quadrupole moment Q (Stone, IAEA, INDC(NDS)-0833, 2021). A site's number counts its element's sites in the structure's order.", "Spin–orbit coupling is left out, which can move the gradients at and beside Au. In our tests it moved some heavy elements' by next to nothing, and Bi's in Bi₂Se₃ by over half."], "caution": "Some of these results are doubtful; see the notes after them.", "values": {"sites": {"La1": {"Vzz_1e21_V_per_m2": -0.98, "asymmetry": 0.2, "isotope": "139La", "quadrupole_coupling_size_MHz": 4.86, "highest_NQR_line_MHz": 1.04}, "La2": {"Vzz_1e21_V_per_m2": 0.71, "asymmetry": 0.25, "isotope": "139La", "quadrupole_coupling_size_MHz": 3.53, "highest_NQR_line_MHz": 0.752}, "Au1": {"Vzz_1e21_V_per_m2": 44.2, "asymmetry": 0.53, "Vzz_axis": "along a", "isotope": "197Au", "quadrupole_coupling_size_MHz": 584, "highest_NQR_line_MHz": 305}, "Au2": {"Vzz_1e21_V_per_m2": 45.2, "asymmetry": 0.1, "Vzz_axis": "along a", "isotope": "197Au", "quadrupole_coupling_size_MHz": 598, "highest_NQR_line_MHz": 299}, "Au3": {"Vzz_1e21_V_per_m2": 43.6, "asymmetry": 0.34, "Vzz_axis": "along a", "isotope": "197Au", "quadrupole_coupling_size_MHz": 576, "highest_NQR_line_MHz": 294}, "Ge": {"Vzz_1e21_V_per_m2": 4.1, "asymmetry": 0.58, "isotope": "73Ge", "quadrupole_coupling_size_MHz": 19.4, "highest_NQR_line_MHz": 3.15}}}, "structure": {"cell": {"a": 3.845, "b": 4.551, "c": 8.231}, "sites": [["La", "1a", 0, 0, 0], ["La", "1b", 0, 0.5, 0.4985], ["Au", "1c", 0.5, 0, 0.3399], ["Au", "1c", 0.5, 0, 0.6765], ["Au", "1d", 0.5, 0.5, 0.1505], ["Ge", "1d", 0.5, 0.5, 0.8294]], "relaxed_in": "r²SCAN", "starting_structure": "a calculated one from the Alexandria database"}, "ground_state": {"method": "r²SCAN", "program": "dft", "energy_above_hull_meV_per_atom": 30, "magnetic_order": "none"}, "notes_on_the_results": {"notes": ["By Löwdin's projections in the DFT code, Au1's d orbitals hold 9.63 electrons, and dxy + dx²−y² − (dxz + dyz)/2 − dz² is −0.02, with z along the axis of Vzz; Au2's d orbitals hold 9.58 electrons, and dxy + dx²−y² − (dxz + dyz)/2 − dz² is −0.06, with z along the axis of Vzz; Au3's d orbitals hold 9.61 electrons, and dxy + dx²−y² − (dxz + dyz)/2 − dz² is −0.03, with z along the axis of Vzz. These counts move charge from anions to cations, so they compare only between sites with like neighbours, and to about 0.03 electron. A positive imbalance makes Vzz more positive, but uneven p orbitals, which aren't counted, often outweigh it.", "The gradient at Au1, Au2 and Au3 is less sure than the known error says. Those of linear gold(I) were 11 to 38% too small, and those of square-planar gold(III) up to 1.9 mm/s off, most of all where the measured one is near zero.", "At La1, La2 and Ge, a coarser mesh of k-points may change the gradient by up to a quarter, or by 0.04 × 10²¹ V/m² where it is small.", "The remaining notes are on the crystal's structure and ground state.", "Another structure of this formula, one from Alexandria in space group Fmmm, lies 12 meV per atom below the crystal."]}, "run_times": {"this_property": ["r²SCAN single point with electric field gradients (6 atoms, 2,730 k-points): 4.2 min on 4 vCPUs (Intel Xeon).", "r²SCAN single point with electric field gradients on a coarser k-mesh as a check (6 atoms, 1,320 k-points): 87 s on 4 vCPUs (Intel Xeon).", "r²SCAN single point (6 atoms, 630 k-points): 51 s on 4 vCPUs (Intel Xeon).", "Together these used 26 vCPU-minutes."]}}